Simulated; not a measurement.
{"fragment": "CHCCHCHCCH", "formula": "C6H4", "face": "Mo(111)", "about": "Part of a network of reactions for the thermal atomic layer deposition of Mo on itself. The slab was cut from the crystal at rev-vdW-DF2's lattice (a = 3.149 Å), and is 9.7 Å thick, with its lowest 50% of atoms held. In rev-vdW-DF2 its surface energy is 8% above that of the lowest face that was tried, (110). In rev-vdW-DF2's tests of this slab with Cl, CO and an adatom, a finer k-mesh than the energies' moved an energy of adsorption by up to 0.03 eV (1.5%), a wider cell (where the site was the same) by 0.010 eV (0.6%), and more held layers by 0.06 eV (3.7%), where the percentages are of those energies' mean size.", "method": "Plane-wave PAW DFT. rev-vdW-DF2 made the structures and vibrations, from starts that learned potentials proposed, and r²SCAN+rVV10, optB88-vdW and RPBE are single points on those structures. optB88-vdW is close kin to rev-vdW-DF2, so their agreement shows little, and RPBE has no dispersion, so it binds large fragments too weakly. A star marks what is adsorbed. Each fragment is alone in its cell on a clean face, where a film that grows is crowded and rough. Energies are electronic, with no zero-point energy unless they say so. The slab is Mo84, with its lowest 42 atoms held, in a cell of 1.20 nm² by 25 Å, with a dipole correction. Its k-mesh is 2×2 shifted for structures and 3×3 shifted for energies, which are extrapolated from a Gaussian smearing of 0.2 eV. Each energy had a search for lower electronic states. rev-vdW-DF2's also tested for a magnet, and the other methods have spin only where it found one. Free molecules and solids were relaxed in rev-vdW-DF2 too, in cells and meshes of their own, and each method has one cutoff for them and the slab. Atoms count as bonded within 1.22 times the sum of their covalent radii plus 0.1 Å, and hollows of different stacking aren't told apart. Wavenumbers are with the slab held still, so by the reduced mass the stretch of a bond to one of its atoms is too low, by up to about half where that atom is much the lighter.", "search": "The learned potential PET-MAD relaxed 112 starts, which were made by docking it at random sites. It then tried 96 changes to the lowest. Another learned potential relaxed 144 more starts. DFT relaxed 2 of the proposed structures.", "known_errors": ["Against 9 binding energies of H, O and small molecules on Ru, Rh and Ir, derived from measurements, the mean absolute error was 0.33 eV (29% of the mean size) in rev-vdW-DF2, 0.49 (43%) in r²SCAN+rVV10, 0.33 (29%) in optB88-vdW and 0.29 (25%) in RPBE. In rev-vdW-DF2, all of them were too strong. RPBE's error is mostly that of NH₃ and two alkanes, which it binds too weakly or not at all. In rev-vdW-DF2, 7 differences between them of over 0.2 eV (0.61 on average) were 25% off, and 100% had the right sign. So rev-vdW-DF2 missed our pass mark (0.2 eV and 25%, with differences under 50% off and 85% right in sign). Trends between faces are barely tested. No measured case had a halogen, a precursor or a large ligand, or was on Mo or a compound.", "A random 75 early fragments were searched again, about three times as hard and from another seed. In rev-vdW-DF2 that found a state over 0.1 eV lower (3% of a mean formation energy) in 6 of them, by at most 0.8 eV. The larger ones among them had had about 50 to 65 starts on PET-MAD, where later ones have 112."], "first_starts_that_became_something_else_on_PET-MAD": {"CHCCHCCCH* + H*": 2}, "adsorption_energy_eV": {"reaction": "CHCCHCHCCH(g) → CHCCHCHCCH*", "rev-vdW-DF2": -7.32, "r²SCAN+rVV10": -7.89, "optB88-vdW": -6.81, "RPBE": -5.3, "range": "2.59 eV, 38% of their mean size (1.08 eV without RPBE)", "signs": "agree"}, "formation_energy_eV": {"reaction": "6 CH4(g) → CHCCHCHCCH* + 10 H2(g)", "rev-vdW-DF2": 4.09, "r²SCAN+rVV10": 4.71, "optB88-vdW": 4.42, "RPBE": 6.48, "range": "2.39 eV, 49% of their mean size (0.62 eV without RPBE)", "signs": "agree"}, "desorption": {"about": "Whole, by detailed balance with an ideal gas, assuming that every collision sticks with no barrier, on 15 sites a nm². It may react sooner. The adsorbate's atoms vibrate harmonically on a rigid slab, with imaginary modes and those under 50 cm⁻¹ raised to that, which understates the entropy of what is loosely bound.", "°C": [200, 300, 400], "rev-vdW-DF2_zero_point_change_on_adsorbing_eV": -0.03, "free_energy_of_adsorption_at_10_Pa_eV": {"rev-vdW-DF2": [-5.8, -5.46, -5.12], "r²SCAN+rVV10": [-6.37, -6.04, -5.7], "optB88-vdW": [-5.29, -4.95, -4.62], "RPBE": [-3.78, -3.44, -3.11]}, "log10_rate_constant_per_s": {"rev-vdW-DF2": [-57.8, -44.1, -34.5], "r²SCAN+rVV10": [-63.9, -49.1, -38.8], "optB88-vdW": [-52.4, -39.6, -30.7], "RPBE": [-36.3, -26.4, -19.4], "range": [27.6, 22.7, 19.4], "range_without_RPBE": [11.5, 9.5, 8.1]}}, "in_rev-vdW-DF2": {"bonded": "C to 4 Mo (×4); C to 1 Mo (×2)", "bonds_to_the_slab_Å": {"C1–Mo(s)": [2.26, 2.27, 2.29, 2.42], "C3–Mo(s)": [2.22, 2.33, 2.42, 2.51], "C4–Mo(s)": [2.31], "C6–Mo(s)": [2.31], "C8–Mo(s)": [2.23, 2.32, 2.41, 2.52], "C9–Mo(s)": [2.25, 2.29, 2.3, 2.42]}, "own_bonds_Å": {"C1–C3": 1.48, "C3–C4": 1.45, "C4–C6": 1.42, "C6–C8": 1.45, "C8–C9": 1.48}, "bader_charge_e": -2.76, "bader_charges_e": {"C1": -0.71, "C3": -0.53, "C4": -0.15, "C6": -0.15, "C8": -0.54, "C9": -0.71}, "work_function_eV": {"clean": 4.27, "with_it": 4.04}, "d_band_centre_of_the_bonded_atoms_when_clean_eV": -0.17, "largest_move_of_a_slab_atom_Å": 0.16, "wavenumbers_cm-1": "219 254 301 310 327 355 378 391 407 464 536 545 667 684 696 745 797 854 933 1055 1068 1071 1131 1158 1321 1349 2572 2595 3023 3037", "poses_and_their_eV_above_it_on_the_structures_mesh": [["C to 4 Mo (×4); C to 1 Mo (×2)", 0.0], ["C to 2 Mo (×2); C to 1 Mo (×2); C to 4 Mo (×2)", 0.7]], "structure_Å": "C1 0.00 0.00 0.67; H2 0.60 -0.35 1.57; C3 -1.40 -0.45 0.77; C4 -1.87 -1.30 1.85; H5 -1.21 -1.56 2.68; C6 -3.22 -1.77 1.85; H7 -3.57 -2.39 2.68; C8 -4.12 -1.39 0.78; C9 -5.49 -1.92 0.68; H10 -5.75 -2.56 1.58; Mo(s) -0.48 -0.74 -1.45; Mo(s) 1.23 1.32 -0.69; Mo(s) -1.29 1.76 0.03; Mo(s) 2.02 -1.20 0.05; Mo(s) -3.03 -0.12 -0.70; Mo(s) -2.12 -2.75 0.07; Mo(s) -4.64 -2.18 -1.44; Mo(s) -5.55 0.28 0.03; Mo(s) -7.27 -1.63 -0.67; Mo(s) -6.33 -4.10 0.04"}, "run_times": ["a search for a fragment's poses with the learned potential PET-MAD (94 atoms): 500 s on 16 vCPUs (AMD EPYC).", "relaxations with a learned potential, and not DFT (94 atoms): 29 s on one shared H100.", "rev-vdW-DF2 relaxation of a slab, 3 runs (84 to 94 atoms): 71 to 198 s each on 16 vCPUs (AMD EPYC, Intel Xeon).", "rev-vdW-DF2 single point on a slab, with a search for lower electronic states, 3 runs (84 to 94 atoms): 55 to 929 s each on 16 vCPUs (AMD EPYC, Intel Xeon).", "r²SCAN+rVV10 single point on a slab, with a search for lower electronic states, 2 runs (84 to 94 atoms): 183 to 280 s each on 16 vCPUs (AMD EPYC).", "optB88-vdW single point on a slab, with a search for lower electronic states, 2 runs (84 to 94 atoms): 81 to 251 s each on 16 vCPUs (Intel Xeon).", "RPBE single point on a slab, with a search for lower electronic states, 2 runs (84 to 94 atoms): 80 to 168 s each on 16 vCPUs (AMD EPYC, Intel Xeon).", "rev-vdW-DF2 force constants of an adsorbate by finite differences in the DFT code, 2 runs (94 atoms): 776 to 1,361 s each on 16 vCPUs (AMD EPYC, Intel Xeon)."]}